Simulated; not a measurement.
{"reaction": "CaEt2 → CaEt + Et", "what": "Loss of Et from diethylcalcium as a radical, in the gas", "ligands": {"Et": "ethyl"}, "about": "Each species is calculated as one uncharged molecule in vacuum, in its lowest form found, whatever its form in a real solid, liquid or vapour. Molecules are chosen to fill series, and some have never been made.", "series": ["Loss of Et from MEt2 as a radical, in the gas", "Loss of X from CaX2 as a radical, in the gas"], "method": {"program": "The DFT code, in Gaussian basis sets, with all electrons and scalar relativity (X2C).", "structures": "Shapes, conformers and spins were searched with the learned potential OrbMol-v2. The lowest few of each spin were then relaxed in PBE0-D3(BJ), which also gave the harmonic vibrations. That used x2c-TZVPPall on C and H, and the energies' basis on other atoms.", "energies": "Single points on those structures, each with a search for lower electronic states, in x2c-TZVPPall (quadruple zeta from K on) with added diffuse functions, and with no counterpoise correction. Open shells are unrestricted, and so is a singlet where that lowers it. Each species has the spin that is lowest in ωB97M-V, which is the main method. ωB97M(2) is a double hybrid.", "CCSD(T)": "On restricted Hartree–Fock orbitals, in x2c-TZVPPall, plus MP2's change on going to x2c-QZVPPall with added diffuse functions. Hf to Hg instead have cc-pwCVTZ-PP and cc-pwCVQZ-PP, with core potentials. The valence is correlated, with any shells just under it, and the rest is frozen. It isn't extrapolated to a complete basis.", "thermal_terms": "An ideal gas at 1 bar, of rigid rotors with PBE0-D3(BJ)'s unscaled harmonic vibrations. The entropy of modes under about 100 cm⁻¹ is damped by Grimme's formula. Only one conformer counts, so entropies and free energies of floppy molecules are rough. All the methods share these terms, and the spin–orbit shift.", "charges_and_bond_orders": "Intrinsic charges and spin populations come from the DFT code's own form of intrinsic atomic orbitals, and bond orders are Wiberg–Mayer indices in similar orbitals.", "spin_orbit_coupling": "Only degenerate radicals' first-order lowering is counted, from their PBE0 orbitals, or for a free atom from the DFT code's built-in PBE atom."}, "check_against_measurements": "This reaction counts as unchecked, as the check had too few cases like it. On 36 measured main-group bond enthalpies (nearly all to H, halogens or alkyls, and none of them to Ga or In), ωB97M-V is off by a mean of 10 kJ/mol (3.1%), and passes the marks that were set beforehand.", "check_of_the_search": "Of 139 random reactions that were searched again, with 2.5 times the effort and other random starts, 0 of 263 species and 2 of 32 saddles came out over 4 kJ/mol lower. The largest fall in a barrier was 41 kJ/mol (13%). The reaction enthalpies moved by a mean of 0.1 kJ/mol (0.04%). That leaves out 1 whose repeat hadn't ended.", "products_less_reactants": {"enthalpy_at_298_K_kJ_per_mol": {"ωB97M-V": 189.4, "PBE0-D3(BJ)": 167.7, "r²SCAN-D4": 167.6, "ωB97M(2)": 171.9, "CCSD(T)": 183.7}, "agreement": "The 5 values agree on its sign. They span 22 kJ/mol, or 12% of ωB97M-V's.", "its_parts_kJ_per_mol": {"ωB97M-V electronic energy": 194.3, "spin–orbit shift": 0.0, "PBE0-D3(BJ) zero-point energy": -5.2, "heating to 298 K": 0.3}, "PBE0-D3(BJ)_entropy_at_298_K_J_per_mol_K": 159, "ωB97M-V_Gibbs_energy_at_1_bar_kJ_per_mol": {"298 K": 142, "500 K": 107, "700 K": 72}, "D3(BJ)_dispersion's_part_of_PBE0's_value_kJ_per_mol": 5.8}, "the_broken_bond_in_PBE0-D3(BJ)": {"ligand": "Et", "distances_Å": {"Ca–C": 2.344}, "bond_order": 0.42, "relaxed_force_constant_N_per_m": 116, "ligand's_intrinsic_charge_e": -0.86, "ligand's_Bader_charge_e": -0.74, "electronic_energy_to_part_the_unrelaxed_fragments_kJ_per_mol": 216, "their_relaxation_afterwards_kJ_per_mol": {"the rest": -4, "the ligand": -41}}, "ceilings_on_the_rate": {"method": "A rough ceiling, as no path was searched: the equilibrium constant, times the rate at which the two products would rejoin if every collision of hard spheres 5 Å across did so, and at most kT/h. A barrier to rejoining, a change of spin or the need to line up makes the real rate lower, perhaps by powers of ten. It's the forward rate alone, in the high-pressure limit, so a small molecule at a reactor's pressure can be far slower, and a surface far faster. The rates aren't checked against measurements, and an error of 10 kJ/mol changes one 8-fold at 300 °C. The methods share their entropies, whose error can be tenfold too, and isn't in the spread.", "200 °C": {"log10_of_the_rate_per_s": {"ωB97M-V": -2.4, "PBE0-D3(BJ)": 0.0, "r²SCAN-D4": 0.0, "ωB97M(2)": -0.4, "CCSD(T)": -1.7}, "spread_across_methods_in_powers_of_ten": 2.4, "in_ωB97M-V": {"set_by": "the products' parting", "ΔH_kJ_per_mol": 188, "log10_of_the_prefactor_of_exp(−ΔH/RT)_per_s": 18.3}}, "300 °C": {"log10_of_the_rate_per_s": {"ωB97M-V": 1.3, "PBE0-D3(BJ)": 3.3, "r²SCAN-D4": 3.3, "ωB97M(2)": 2.9, "CCSD(T)": 1.8}, "spread_across_methods_in_powers_of_ten": 2.0, "in_ωB97M-V": {"set_by": "the products' parting", "ΔH_kJ_per_mol": 186, "log10_of_the_prefactor_of_exp(−ΔH/RT)_per_s": 18.3}}, "400 °C": {"log10_of_the_rate_per_s": {"ωB97M-V": 3.9, "PBE0-D3(BJ)": 5.6, "r²SCAN-D4": 5.6, "ωB97M(2)": 5.3, "CCSD(T)": 4.4}, "spread_across_methods_in_powers_of_ten": 1.7, "in_ωB97M-V": {"set_by": "the products' parting", "ΔH_kJ_per_mol": 185, "log10_of_the_prefactor_of_exp(−ΔH/RT)_per_s": 18.3}}}, "species": [{"species": "CaEt2", "name": "diethylcalcium", "formula": "C4H10Ca", "spin": "singlet", "starts_relaxed": {"by the learned potential": 32, "by DFT, until clearly higher": 3}, "in_PBE0-D3(BJ)": {"bonds_to_the_centre": [{"ligand": "Et", "count": 2, "distances_Å": {"Ca–C": 2.344}, "bond_order": 0.42, "relaxed_force_constant_N_per_m": 116, "ligand's_intrinsic_charge_e": -0.86}], "angles_degrees": {"C–Ca–C": [124]}, "centre's_charge_e": {"intrinsic": 1.72, "Bader": 1.49}, "dipole_moment_D": 4.5, "highest_filled_level_eV": -4.82, "orbital_gap_eV": 3.41, "zero_point_energy_kJ_per_mol": 323.1, "entropy_at_298_K_J_per_mol_K": 399, "strongest_harmonic_infrared_bands_[cm⁻¹,km/mol]": [[461, 176], [2880, 130], [2989, 140], [3037, 124], [3088, 86]], "atoms_Å": "Ca 0.000 0.000 0.000; C -1.195 -1.708 -1.771; C -1.738 -1.535 -0.348; H -1.470 -0.863 -2.420; H -0.088 -1.779 -1.810; H -1.524 -2.607 -2.309; H -1.632 -2.474 0.206; H -2.806 -1.304 -0.380; C 1.562 -0.346 2.221; C 2.118 -0.589 0.814; H 1.502 0.726 2.458; H 0.537 -0.750 2.361; H 2.124 -0.797 3.049; H 2.370 -1.648 0.692; H 3.044 -0.025 0.675"}}, {"species": "CaEt", "name": "ethylcalcium", "formula": "C2H5Ca", "spin": "doublet", "⟨S²⟩_in_ωB97M-V": 0.753, "starts_relaxed": {"by the learned potential": 16, "by DFT, until clearly higher": 3}, "in_PBE0-D3(BJ)": {"bonds_to_the_centre": [{"ligand": "Et", "count": 1, "distances_Å": {"Ca–C": 2.353}, "bond_order": 0.47, "relaxed_force_constant_N_per_m": 113, "ligand's_intrinsic_charge_e": -0.85}], "centre's_charge_e": {"intrinsic": 0.85, "Bader": 0.72}, "centre's_intrinsic_spin_population": 0.85, "dipole_moment_D": 1.94, "highest_filled_level_eV": -3.91, "orbital_gap_eV": 2.01, "zero_point_energy_kJ_per_mol": 162.1, "entropy_at_298_K_J_per_mol_K": 304, "strongest_harmonic_infrared_bands_[cm⁻¹,km/mol]": [[400, 25], [2964, 38], [2992, 87], [3040, 41], [3062, 39]], "atoms_Å": "Ca 0.000 0.000 0.000; C -1.091 1.790 -2.583; C 0.162 1.058 -2.096; H -1.949 1.115 -2.676; H -1.397 2.582 -1.891; H -0.972 2.269 -3.563; H 1.007 1.765 -2.066; H 0.458 0.306 -2.844"}}, {"species": "Et", "name": "ethyl radical", "formula": "C2H5", "smiles": "[CH2]C", "spin": "doublet", "⟨S²⟩_in_ωB97M-V": 0.753}], "run_times": ["search over shapes, conformers and spins, with the learned potential OrbMol-v2, 3 runs (7 to 15 atoms): 13 to 44 s each on 4 vCPUs (AMD EPYC, Intel Xeon).", "PBE0-D3(BJ) relaxations and vibrations, in the DFT code, 3 runs (7 to 15 atoms): 20 to 202 s each on 4 vCPUs (AMD EPYC).", "single points in four functionals, with PBE0's charges and bond orders, in the DFT code, 3 runs (7 to 15 atoms): 19 to 114 s each on 4 vCPUs (AMD EPYC).", "CCSD(T) in a triple-zeta basis, and MP2 in a quadruple-zeta one, in the DFT code (15 atoms): 45 s on 16 vCPUs (AMD EPYC).", "CCSD(T) in a triple-zeta basis, and MP2 in a quadruple-zeta one, in the DFT code (8 atoms): 58 s on 8 vCPUs (AMD EPYC).", "CCSD(T) in a triple-zeta basis, and MP2 in a quadruple-zeta one, in the DFT code (7 atoms): 9 s on 4 vCPUs (AMD EPYC).", "PBE0-D3(BJ) single points of the two unrelaxed fragments, in the DFT code (8 atoms): 7 s on 4 vCPUs (AMD EPYC)."]}